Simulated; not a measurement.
{"formula": "Li6Pb2O7", "space_group": "P-1", "property": "phonon spectrum", "method": {"name": "harmonic phonons by finite displacements in r²SCAN", "program": "The DFT code for the forces and phonopy 4.13 for the interpolation, with our own scripts for the force constants and sums", "known_error": "In our tests of r²SCAN on insulators without moments, the highest optical frequency at Γ, without any longitudinal shift, was typically 1.3% from the measured one (91 crystals) and the entropy at 298 K 1.2% (62), with nine in ten within about 6 and 4%, but one soft polar mode was 30% too low."}, "notes": ["The force constants are from frozen waves at 8 distinct wavevectors, on a superlattice that is at least 10 Å across.", "The LO–TO splitting is from Born charges and ε∞ found by perturbation theory with r²SCAN.", "The optical frequencies at Γ are without the shift of the longitudinal modes.", "The sums over the modes are given whether or not the crystal survives to each temperature, and leave out anharmonicity and thermal expansion.", "An instability between the calculated wavevectors could be missed, as could a weak one to a uniform strain.", "The Debye temperature is that of a Debye spectrum with the same mean frequency, and can lie far from the usual one, which rests on the sound waves.", "The dispersion's lines are in the reciprocal axes of the conventional cell, and run from Γ up to the wave that doubles the primitive cell. A point with * is interpolated, which is least sure for the lowest branches, and can make a real mode imaginary. At ζ = 0 the longitudinal modes have their shift for that direction.", "Wavevectors q are in the reciprocal axes of the conventional cell.", "The vibrations are calculated without spin–orbit coupling, which can shift them with such heavy atoms.", "The remaining notes are on the crystal's structure and ground state.", "The gap in r²SCAN is typically 20 to 30% too narrow, by our tests."], "structure": {"cell": {"a": 5.569, "b": 5.499, "c": 6.112, "alpha": 67.2, "beta": 85.45, "gamma": 81.47}, "sites": [["Li", "2i", 0.123, 0.3756, 0.6782], ["Li", "2i", 0.138, 0.2499, 0.1641], ["Li", "2i", 0.4829, 0.7627, 0.5786], ["Pb", "2i", 0.3492, 0.7466, 0.0694], ["O", "1a", 0, 0, 0], ["O", "2i", 0.2078, 0.4482, 0.3572], ["O", "2i", 0.2874, 0.5254, 0.8519], ["O", "2i", 0.4616, -0.0084, 0.2438]], "relaxed_in": "r²SCAN", "starting_structure": "a calculated one from the Open Quantum Materials Database"}, "values": {"has_imaginary_modes": false, "highest_frequency_cm-1": 705, "optical_frequencies_at_gamma_cm-1": [92, 99, 128, 141, 145, 185, 191, 209, 217, 225, 234, 250, 251, 280, 297, 308, 308, 311, 332, 335, 372, 382, 392, 407, 412, 417, 419, 427, 445, 453, 474, 479, 490, 494, 517, 529, 531, 551, 561, 570, 602, 606], "highest_longitudinal_frequency_at_gamma_cm-1": 704, "frequencies_at_zone_boundary_cm-1": {"q = (1/2, 0, 1/2)": [32, 62, 82, 102, 116, 128, 144, 150, 172, 178, 222, 243, 244, 264, 273, 276, 297, 298, 310, 313, 321, 336, 341, 352, 364, 373, 376, 406, 407, 428, 438, 450, 457, 480, 481, 491, 509, 512, 517, 554, 560, 564, 615, 619, 675], "q = (0, 0, 1/2)": [40, 61, 71, 103, 120, 125, 143, 151, 189, 201, 227, 229, 235, 250, 253, 272, 274, 284, 294, 313, 323, 336, 341, 359, 369, 371, 398, 402, 414, 419, 441, 449, 473, 480, 484, 495, 496, 507, 532, 533, 557, 564, 605, 613, 705], "q = (0, 1/2, 0)": [43, 62, 74, 93, 103, 121, 136, 148, 182, 182, 207, 230, 236, 257, 271, 272, 279, 294, 299, 300, 325, 350, 352, 358, 370, 385, 400, 410, 412, 420, 423, 456, 468, 469, 490, 494, 505, 511, 521, 556, 558, 573, 602, 615, 641], "q = (0, 1/2, 1/2)": [44, 72, 91, 98, 108, 129, 136, 137, 191, 196, 205, 236, 242, 248, 264, 271, 291, 292, 300, 313, 317, 335, 353, 360, 366, 375, 396, 397, 431, 432, 442, 453, 472, 474, 481, 498, 507, 521, 525, 544, 547, 578, 603, 614, 647], "q = (1/2, 0, 0)": [60, 66, 71, 87, 112, 115, 128, 145, 165, 194, 203, 231, 239, 251, 260, 283, 292, 301, 307, 313, 318, 334, 343, 367, 375, 376, 388, 409, 413, 423, 432, 434, 478, 484, 498, 503, 516, 525, 539, 542, 547, 570, 572, 616, 659], "q = (1/2, 1/2, 1/2)": [66, 74, 82, 95, 104, 133, 142, 149, 186, 214, 216, 229, 239, 248, 265, 275, 279, 292, 294, 311, 328, 340, 350, 358, 373, 380, 393, 396, 405, 408, 437, 452, 463, 491, 498, 504, 512, 514, 529, 544, 563, 566, 598, 630, 634], "q = (1/2, 1/2, 0)": [67, 82, 83, 93, 101, 137, 140, 163, 165, 203, 214, 231, 233, 242, 268, 272, 278, 293, 297, 313, 325, 335, 338, 351, 364, 364, 387, 403, 418, 428, 440, 446, 465, 466, 493, 506, 528, 529, 539, 543, 555, 560, 601, 623, 633]}, "dispersion_cm-1": {"(ζ, 0, 0)": {"ζ = 0": [0, 0, 0, 96, 99, 127, 142, 145, 185, 199, 210, 217, 229, 242, 251, 280, 297, 306, 308, 308, 313, 332, 343, 372, 392, 393, 412, 416, 419, 422, 427, 445, 455, 479, 489, 494, 511, 525, 529, 551, 561, 569, 570, 601, 663], "ζ = 1/4*": [35, 42, 61, 90, 96, 128, 137, 145, 170, 199, 214, 219, 230, 240, 262, 286, 290, 302, 307, 314, 321, 329, 345, 364, 385, 388, 400, 410, 417, 423, 426, 435, 474, 487, 489, 499, 514, 523, 536, 547, 553, 568, 573, 608, 661], "ζ = 1/2": [60, 66, 71, 87, 112, 115, 128, 145, 165, 194, 203, 231, 239, 251, 260, 283, 292, 301, 307, 313, 318, 334, 343, 367, 375, 376, 388, 409, 413, 423, 432, 434, 478, 484, 498, 503, 516, 525, 539, 542, 547, 570, 572, 616, 659]}, "(0, ζ, 0)": {"ζ = 0": [0, 0, 0, 99, 103, 127, 145, 151, 185, 199, 210, 217, 226, 251, 251, 278, 280, 297, 308, 309, 331, 332, 348, 372, 382, 392, 412, 416, 419, 420, 431, 445, 470, 475, 479, 489, 499, 526, 529, 544, 561, 570, 599, 601, 646], "ζ = 1/4*": [32, 45, 76, 93, 101, 117, 139, 150, 177, 194, 207, 223, 239, 251, 261, 267, 286, 290, 306, 310, 324, 333, 354, 368, 377, 389, 403, 408, 420, 421, 429, 453, 464, 471, 486, 496, 498, 517, 530, 545, 561, 573, 601, 607, 645], "ζ = 1/2": [43, 62, 74, 93, 103, 121, 136, 148, 182, 182, 207, 230, 236, 257, 271, 272, 279, 294, 299, 300, 325, 350, 352, 358, 370, 385, 400, 410, 412, 420, 423, 456, 468, 469, 490, 494, 505, 511, 521, 556, 558, 573, 602, 615, 641]}, "(0, 0, ζ)": {"ζ = 0": [0, 0, 0, 99, 103, 127, 141, 145, 185, 192, 209, 217, 232, 237, 251, 253, 280, 297, 308, 310, 313, 332, 345, 372, 383, 392, 409, 412, 418, 419, 443, 445, 453, 475, 479, 489, 501, 518, 529, 541, 561, 570, 589, 601, 705], "ζ = 1/4*": [28, 43, 62, 97, 111, 126, 140, 148, 189, 202, 208, 225, 234, 247, 251, 257, 273, 293, 297, 317, 322, 332, 344, 362, 378, 384, 398, 411, 417, 423, 432, 448, 469, 478, 481, 489, 492, 516, 531, 544, 553, 566, 599, 607, 705], "ζ = 1/2": [40, 61, 71, 103, 120, 125, 143, 151, 189, 201, 227, 229, 235, 250, 253, 272, 274, 284, 294, 313, 323, 336, 341, 359, 369, 371, 398, 402, 414, 419, 441, 449, 473, 480, 484, 495, 496, 507, 532, 533, 557, 564, 605, 613, 705]}}, "density_of_states": {"bin_width_cm-1": 40, "percent_of_modes": [1, 5, 6, 6, 4, 7, 7, 9, 8, 8, 9, 6, 8, 8, 3, 4, 2, 0]}, "mean_frequency_cm-1": 344, "mean_frequency_by_element_cm-1": {"Li": 386, "Pb": 135, "O": 369}, "debye_temperature_of_the_mean_frequency_K": 661, "widest_gap_cm-1": 0, "zero_point_energy_meV_per_atom": 64.1, "vibrational_free_energy_meV_per_atom": {"50 K": 64, "100 K": 62, "200 K": 53, "298 K": 37, "600 K": -49, "1000 K": -220}, "vibrational_entropy_J_per_K_mol_atoms": {"50 K": 1.4, "100 K": 4.7, "200 K": 12.4, "298 K": 19.4, "600 K": 34.5, "1000 K": 46.8}, "isochoric_heat_capacity_J_per_K_mol_atoms": {"50 K": 2.7, "100 K": 7.3, "200 K": 15.3, "298 K": 19.4, "600 K": 23.3, "1000 K": 24.3}, "isochoric_specific_heat_at_298_K_J_per_g_K": 0.513, "mean_on_site_force_constant_N_per_m": {"Li": 68, "Pb": 358, "O": 151}, "rms_displacement_along_one_axis_at_298_K_Å": {"Li": 0.128, "Pb": 0.076, "O": 0.111}, "rms_displacement_along_one_axis_at_0_K_Å": {"Li": 0.087, "Pb": 0.03, "O": 0.063}, "rms_displacement_by_axis_at_298_K_Å": {"Li": {"a": 0.129, "b": 0.137, "c": 0.115}, "Pb": {"a": 0.081, "b": 0.068, "c": 0.077}, "O": {"a": 0.111, "b": 0.103, "c": 0.114}}}, "ground_state": {"method": "r²SCAN", "program": "dft", "energy_above_hull_meV_per_atom": 16, "magnetic_order": "none"}, "notes_on_the_results": {"notes": ["The zone's boundary is listed only where a wave doubles the cell. The softest mode there has 60% of its kinetic energy on O and 33% on Pb. O moves furthest.", "The spectrum has no gap wider than 6 cm⁻¹."]}, "run_times": {"this_property": ["r²SCAN single point, 217 runs: from 5 s (15 atoms, 192 k-points) to 66 s (30 atoms, 96 k-points) on 16 vCPUs, summing to 78 min.", "r²SCAN DFPT permittivity and Born charges with their ground state (15 atoms, 96 k-points, further k-points of its own for the field's response): 17 s on 16 vCPUs (AMD EPYC).", "phonopy, phonon spectrum and thermal properties from given force constants (15 atoms): 7 s on 4 vCPUs (AMD EPYC).", "phonopy, phonon density of states from given force constants (15 atoms): 4 s on 4 vCPUs (AMD EPYC).", "phonopy, phonon dispersion from given force constants (15 atoms): 2 s on 4 vCPUs (AMD EPYC).", "Together these used 21 vCPU-hours."]}}